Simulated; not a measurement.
{"formula": "Ca3Ga2N4", "space_group": "C2/c", "property": "large polarons", "method": {"name": "r²SCAN, by Fröhlich's model and Feynman's solution of it, from the band masses, the Born charges and the vibrations at Γ", "program": "dft", "known_error": "In our tests on six simple semiconductors and halides, the electrons' coupling lay within 20% of the value that follows from measurements in five (listed by Devreese, arXiv:cond-mat/0004497) and was half of it in CuCl (whose measured phonon we took from memory), and holes, edges of d or f bands and compounds of Pb, Bi or Po weren't tested."}, "notes": ["Masses are in electron masses, at the polar phonons' energy from each band edge, and α is the Fröhlich coupling. The model leaves out short-range forces, which can trap a carrier whatever its α.", "The remaining notes are on the crystal's structure and ground state.", "The gap in r²SCAN is typically 20 to 30% too narrow, by our tests."], "values": {"electron_frohlich_coupling": 0.972, "electron_polaron_binding_meV": 61, "electron_polaron_mass_m_e": 0.34, "hole_frohlich_coupling": 1.65, "hole_polaron_binding_meV": 107, "hole_polaron_mass_m_e": 1.2, "mean_longitudinal_polar_phonon_meV": 62}, "structure": {"cell": {"a": 10.628, "b": 8.321, "c": 5.553, "beta": 91.19}, "sites": [["Ca", "4e", 0, 0.1016, 0.25], ["Ca", "8f", 0.1163, 0.3647, 0.5449], ["Ga", "8f", 0.203, 0.1192, 0.9054], ["N", "8f", 0.1178, 0.325, 0.0185], ["N", "8f", 0.158, 0.0812, 0.568]], "relaxed_in": "r²SCAN", "starting_structure": "a measured one from the Crystallography Open Database"}, "ground_state": {"method": "r²SCAN", "program": "dft", "energy_above_hull_meV_per_atom": 0, "magnetic_order": "none"}, "notes_on_the_results": {"notes": ["ε∞ is 5.68 and ε₀ is 18.6, and 1/ε∞ − 1/ε₀, as a mean over directions, is 0.122. The longitudinal polar modes that screen most lie between 29 and 86 meV.", "Electrons, at Γ: the conductivity mass is 0.29, and α uses ⟨√m⟩² = 0.28. Summed over the polar modes, α is 0.97, and with a mean phonon of 62 meV the length √(ħ/2mω) is 14.8 Å. The polaron is bound by 61.4 meV, and its mass is 0.34.", "Holes, at Γ: the conductivity mass is 0.79, and α uses ⟨√m⟩² = 0.84. Summed over the polar modes, α is 1.65, and with a mean phonon of 64 meV the length √(ħ/2mω) is 8.4 Å. The polaron is bound by 107 meV, and its mass is 1.2. With the band's anisotropy, the coupling adds to the polaron's mass, to first order, as α = 2.16 would in a round band. By direction and band, the masses run from about 0.28 to 1.7 or more, so one mass stands for them only roughly.", "Each band within 0.12 eV of an edge is calculated out to 0.4 Å⁻¹ from it, and interpolated smoothly between the calculated directions. The conductivity mass is from the carriers' mean squared speed in those bands, by Boltzmann's weights. Their kT is set to two fifths of the phonons' energy, so that a parabolic band's current would be carried at that energy.", "For the coupling and the range of masses, a band is taken as a parabola in each direction, which understates α and the polaron's mass where it flattens further out. Where it doesn't reach the phonons' energy, the parabola is fitted where it comes nearest to that, and is rough. In the coupling, a split-off band counts by its Boltzmann factor at 300 K, or is left out if it's over 0.04 eV away and flat in some direction. A polaron's mass is the conductivity mass times the factor that Feynman's whole solution gives for the ellipsoid that best fits its band."]}, "run_times": {"this_property": ["r²SCAN DFPT Γ-point phonons, permittivity and Born charges with their ground state (18 atoms, 72 k-points, further k-points of its own for the field's response): 47 s on 16 vCPUs (AMD EPYC).", "r²SCAN single point with band energies (18 atoms, 36 k-points, bands at 98 k-points): 8 s on 16 vCPUs (AMD EPYC).", "Together these used 15 vCPU-minutes."]}}